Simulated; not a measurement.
{"step": "Hf(N(CH3)2)Cp(NH)* + H* → HfCp(NH)* + HN(CH3)2*", "abbreviations": {"Cp": "cyclopentadienyl, C5H5"}, "face": "HfN(100)", "about": "Part of a network of reactions for the thermal atomic layer deposition of HfN on itself. The slab was cut from the crystal at rev-vdW-DF2's lattice (a = 4.529 Å), and is 6.9 Å thick, with its lowest 50% of atoms held and Hf and N outermost. In rev-vdW-DF2 it had the lowest surface energy of 6 endings with the film's own formula, of 6 low-index faces that aren't polar, each in its smallest cell. In rev-vdW-DF2's tests of this slab with Cl, CO and an adatom, a finer k-mesh than the energies' moved an energy of adsorption by up to 0.02 eV (1.1%), a wider cell (where the site was the same) by 0.01 eV (0.6%), and more held layers by 0.07 eV (3.0%), where the percentages are of those energies' mean size. Its low work function can bring the program's warning of density in the vacuum, but 7.5 Å more vacuum moved the energies of NH₃, NH₂ and Br by at most 0.001 eV (0.1% of their binding). Vibrations are taken on a rigid slab, so by the reduced mass the stretch of a bond to one of its N, other than H's, can be a quarter or more too low.", "method": "Plane-wave PAW DFT in our DFT code. rev-vdW-DF2 made the structures and vibrations, from starts that learned potentials proposed, and r²SCAN+rVV10, optB88-vdW and RPBE are single points on those structures. optB88-vdW is close kin to rev-vdW-DF2, so their agreement shows little, and RPBE has no dispersion, so it binds large fragments too weakly. A star marks what is adsorbed. Each fragment is alone in its cell on a clean face, where a film that grows is crowded and rough. Energies are electronic, with no zero-point energy unless they say so. The slab is Hf60N60, with its lowest 60 atoms held, in a cell of 1.54 nm² by 25 Å, with a dipole correction. Its k-mesh is 2×2 shifted for structures and 3×3 shifted for energies, which are extrapolated from a Gaussian smearing of 0.2 eV. Each energy had a search for lower electronic states. rev-vdW-DF2's also tested for a magnet, and the other methods have spin only where it found one. Wavenumbers are with the slab held still, so by the reduced mass the stretch of a bond to one of its atoms is too low, by up to about half where that atom is much the lighter. Reactants and products are each at their lowest found, and apart, from runs that aren't among those timed here. Atoms count as bonded within 1.22 times the sum of their covalent radii plus 0.1 Å, and hollows of different stacking aren't told apart.", "search": "The learned potential PET-MAD began 18 scans and 40 guesses with the bonds half made, and refined the lowest, which it also tried at 24 other places. Another learned potential climbed from 32 copies of the lowest tops. DFT tried 3 of the lowest paths, and a lower one may exist. Moves between sites and conformers are taken to be faster than the step. One calculator jumped between all these structures, which is the likely cause of any warning on its trajectory's energy.", "known_errors": ["Against 15 barriers of small molecules on Ru, Rh, Ir and NiAl, derived from measurements (three are those of functionals that match molecular beams, one of them RPBE), the mean absolute error was 0.41 eV (46% of the mean size) in rev-vdW-DF2, 0.50 (55%) in r²SCAN+rVV10, 0.35 (39%) in optB88-vdW and 0.16 (18%) in RPBE. On average rev-vdW-DF2 put the 7 from the gas 0.56 eV (77%) too low, the 5 splittings on the surface 0.29 eV (31%) too low and the 3 recombinations 0.28 eV (22%) too high. In rev-vdW-DF2, 29 differences between them of over 0.2 eV (0.87 on average) were 58% off, and 86% had the right sign. So rev-vdW-DF2 missed our pass mark (0.2 eV and 25%, with differences under 50% off and 85% right in sign). RPBE met it. Trends between faces are barely tested. No measured case had a halogen, a precursor or a large ligand, or was on Mo or a silicide.", "In all 26 whole reactions that were checked against tabulated enthalpies (of metal halides, carbonyls and RuO₄), all four methods put the way from the gaseous precursor to the film too far uphill, by a mean 1.6 to 1.9 eV a molecule (47% to 57% of the mean size). Their spread doesn't show this error, and how it's shared among the steps is unknown.", "A random 162 steps were searched again on PET-MAD alone, about three times as hard and from another seed. In rev-vdW-DF2 its top was over 0.1 eV lower (about 14% of a typical barrier) in 24, and that much higher in 11. Only 10 of the lower ones were converged saddles that lead to the products, and those were at most 0.5 eV lower.", "As a test of the program alone, VASP made r²SCAN+rVV10 single points on the same structures for 1099 steps of smaller fragments without spin. Its barriers differed from our DFT code's by a mean 0.004 eV (0.6% of their mean size), and by at most 0.03."], "outcome": "The top is a saddle that was converged on DFT's forces, with a negative curvature along its mode. DFT relaxations from its two sides gave the structures before and after it. Those could stop at 0.05 eV/Å, so either may be a shelf and no true minimum.", "top_above_the_reactants_eV": {"rev-vdW-DF2": 1.96, "r²SCAN+rVV10": 2.15, "optB88-vdW": 2.06, "RPBE": 1.94, "range": "0.21 eV, 10% of their mean size (0.19 eV without RPBE)"}, "reaction_energy_eV": {"rev-vdW-DF2": 1.23, "r²SCAN+rVV10": 1.43, "optB88-vdW": 1.34, "RPBE": 1.11, "range": "0.32 eV, 25% of their mean size (0.20 eV without RPBE)", "signs": "agree"}, "rates": {"about": "By transition-state theory, at kT/h over the highest in free energy of the top and the two sides, with no tunnelling, diffusion or count of equivalent paths. Where two fragments meet, a constant is per site, and is to be multiplied by both coverages. The adsorbate's atoms vibrate harmonically on a rigid slab, with imaginary modes and those under 50 cm⁻¹ raised to that, which understates the entropy of what is loosely bound.", "°C": [200, 300, 400], "forward": {"rev-vdW-DF2_zero_point_change_to_the_top_eV": -0.08, "rev-vdW-DF2_prefactor_over_the_top_at_300_°C_per_s": "2.2e+13", "log10_rate_constant_per_s": {"rev-vdW-DF2": [-6.7, -3.2, -0.7], "r²SCAN+rVV10": [-8.8, -4.9, -2.1], "optB88-vdW": [-7.8, -4.1, -1.5], "RPBE": [-6.5, -3.0, -0.5], "range": [2.3, 1.9, 1.6], "range_without_RPBE": [2.1, 1.7, 1.4]}}, "backward": {"rev-vdW-DF2_zero_point_change_to_the_top_eV": -0.25, "rev-vdW-DF2_prefactor_over_the_top_at_300_°C_per_s": "2.2e+12", "log10_rate_constant_per_s": {"rev-vdW-DF2": [7.2, 8.1, 8.8], "r²SCAN+rVV10": [7.2, 8.2, 8.8], "optB88-vdW": [7.2, 8.2, 8.8], "RPBE": [6.1, 7.3, 8.1], "range": [1.1, 0.9, 0.7], "range_without_RPBE": [0.0, 0.1, 0.0]}}}, "in_rev-vdW-DF2": {"apart": {"Hf(N(CH3)2)Cp(NH)*": "Hf to 4 Hf and 1 N; N to 1 Hf (×2)", "H*": "H to 1 Hf", "HfCp(NH)*": "Hf to 4 Hf and 1 N; C to 1 Hf; N to 1 Hf", "HN(CH3)2*": "N to 1 Hf"}, "along_the_path": {"before": {"eV_against_the_top_on_the_structures_mesh": -2.44, "parting_Hf1–N6_Å": 2.29, "forming_N6–H23_Å": 2.83, "bonded": "Hf to 4 Hf and 1 N; N to 1 Hf (×2); H to 1 Hf"}, "top": {"eV_against_the_top_on_the_structures_mesh": 0.0, "parting_Hf1–N6_Å": 3.43, "forming_N6–H23_Å": 1.39, "bonded": "Hf to 4 Hf and 1 N; N to 1 Hf (×2); H to 1 Hf"}, "after": {"eV_against_the_top_on_the_structures_mesh": -0.47, "parting_Hf1–N6_Å": 3.35, "forming_N6–H23_Å": 1.05, "bonded": "Hf to 4 Hf and 1 N; N to 1 Hf (×2)"}}, "at_the_top": {"bonds_to_the_slab_Å": {"Hf1–N(s)": [2.19], "Hf1–Hf(s)": [3.06, 3.1, 3.23, 3.33], "N6–Hf(s)": [2.32], "N21–Hf(s)": [2.08], "H23–Hf(s)": [2.26]}, "own_bonds_Å": {"C2–N6": 1.43, "N6–C7": 1.43, "Hf1–C11": 2.53, "Hf1–C13": 2.51, "C11–C13": 1.42, "Hf1–C15": 2.53, "C13–C15": 1.42, "Hf1–C17": 2.54, "C15–C17": 1.42, "Hf1–C19": 2.53, "C11–C19": 1.42, "C17–C19": 1.42, "Hf1–N21": 2.03, "Hf1–H23": 2.07}, "bader_charge_e": -0.88, "bader_charges_e": {"Hf1": 1.51, "C2": 0.35, "N6": -1.07, "C7": 0.35, "C11": -0.18, "C13": -0.17, "C15": -0.15, "C17": -0.14, "C19": -0.15, "N21": -1.44}, "work_function_eV": {"clean": 2.87, "with_it": 3.04}, "d_band_centre_of_the_bonded_atoms_when_clean_eV": 1.44, "largest_move_of_a_slab_atom_Å": 0.27, "wavenumbers_cm-1": "1090i 38 40 45 77 86 100 124 129 154 181 207 235 256 263 275 286 309 376 458 466 483 581 595 600 624 735 749 758 819 829 838 854 903 931 992 994 997 1042 1047 1057 1061 1076 1112 1196 1204 1239 1348 1355 1356 1379 1402 1413 1416 1419 1434 1448 2534 2572 2881 2887 2925 2955 3096 3123 3132 3142 3150 3437", "structure_Å": "Hf1 0.00 0.00 2.17; C2 -4.15 1.03 2.74; H3 -4.37 1.25 3.81; H4 -4.02 -0.06 2.62; H5 -5.09 1.34 2.19; N6 -2.98 1.71 2.27; C7 -2.69 2.99 2.82; H8 -2.98 3.08 3.89; H9 -1.62 3.21 2.73; H10 -3.26 3.83 2.30; C11 -0.51 -2.10 3.48; H12 -0.97 -2.96 2.98; C13 0.88 -1.86 3.61; H14 1.68 -2.51 3.26; C15 1.04 -0.67 4.37; H16 1.99 -0.21 4.65; C17 -0.24 -0.17 4.69; H18 -0.46 0.74 5.25; C19 -1.21 -1.05 4.14; H20 -2.29 -0.96 4.23; N21 0.83 1.85 2.19; H22 1.23 2.37 2.97; H23 -1.88 0.86 2.28; Hf(s) 0.94 2.13 0.13; Hf(s) 1.77 -1.06 -0.08; Hf(s) -2.25 1.31 0.10; Hf(s) -1.44 -1.82 -0.07; N(s) -0.22 0.17 0.01"}}, "notes": ["Whatever has over nine atoms other than H is in a wider cell than the rest. Each energy is taken against its own cell's clean slab."], "notes_on_the_results": {"doubts": ["The minimum just before the top, with the reactants side by side, lies 0.48 eV below them apart, so the barrier from there is that much higher."]}, "run_times": ["a search for a fragment's poses with the learned potential PET-MAD (142 atoms): 1,361 s on 16 vCPUs (Intel Xeon).", "a search for a step's saddles with the learned potential PET-MAD (143 atoms): 4,997 s on 16 vCPUs (Intel Xeon).", "rev-vdW-DF2 search for a saddle and its ends in our DFT code, with the learned potential PET-MAD choosing the steps, 2 runs (143 atoms): 2,840 to 4,538 s each on 16 vCPUs (AMD EPYC, Intel Xeon).", "rev-vdW-DF2 relaxation of a slab in our DFT code (120 atoms): 125 s on 16 vCPUs (AMD EPYC).", "a run of our DFT code that needed more memory, 2 runs (120 to 143 atoms): 262 to 1,107 s each on 16 vCPUs (Intel Xeon).", "rev-vdW-DF2 single point on a slab in our DFT code, with a search for lower electronic states, 2 runs (120 to 143 atoms): 577 to 928 s each on 32 vCPUs (AMD EPYC).", "r²SCAN+rVV10 single point on a slab in our DFT code, with a search for lower electronic states, 2 runs (120 to 143 atoms): 636 to 899 s each on 16 vCPUs (AMD EPYC, Intel Xeon).", "optB88-vdW single point on a slab in our DFT code, with a search for lower electronic states, 2 runs (120 to 143 atoms): 219 to 254 s each on 16 vCPUs (AMD EPYC).", "RPBE single point on a slab in our DFT code, with a search for lower electronic states, 2 runs (120 to 143 atoms): 162 to 202 s each on 16 vCPUs (AMD EPYC, Intel Xeon).", "rev-vdW-DF2 single point on a slab in our DFT code, with a search for lower electronic states (120 atoms): 70 s on 16 vCPUs (AMD EPYC).", "searches for saddles and their ends with a learned potential, and not DFT (143 atoms): 22 s on one shared H100.", "rev-vdW-DF2 force constants of an adsorbate by finite differences in our DFT code, 4 runs (143 atoms): 1,454 to 2,931 s each on 16 vCPUs (AMD EPYC, Intel Xeon)."]}